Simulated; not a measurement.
{"formula": "ZrNi5", "space_group": "F-43m", "property": "relaxed structure and ground state", "method": {"name": "vdW-DF2", "program": "VASP 6.6.1", "in_general": "The crystal is relaxed with density functional theory in VASP, a plane-wave PAW code, using vdW-DF2, a nonlocal van der Waals functional, with spin. DFT starts from a learned potential's guess (PET-MAD or PET-OMat) where that lies near the starting structure, and from the starting structure too where the guess goes far. A few collinear magnetic orders are tried wherever a moment survives, and the relaxation keeps the starting symmetry unless such an order lowers it. All this is at 0 K, for perfectly ordered crystals, without zero-point energy, spin–orbit coupling or a Hubbard U. VASP gives the energies, forces and stresses, and our own optimiser moves the atoms and the cell, with the stress corrected for the finite cutoff.", "caveats": ["This functional's exchange is a GGA's, which makes a magnetic insulator's gap far too narrow, or closes it. In our test rev-vdW-DF2 gave NiCl₂ 1.0 eV, where HSE06 gave 4.2."]}, "notes": ["This functional's exchange is a GGA's, which makes a magnetic insulator's gap far too narrow, or closes it. In our test rev-vdW-DF2 gave NiCl₂ 1.0 eV, where HSE06 gave 4.2."], "structure": {"cell": {"a": 6.868}, "sites": [["Zr", "4a", 0, 0, 0], ["Ni", "4c", 0.25, 0.25, 0.25], ["Ni", "16e", 0.6241, 0.6241, 0.6241]], "relaxed_in": "vdW-DF2", "starting_structure": "a calculated one from the Materials Project", "before_relaxation": {"space_group": "F-43m", "cell": {"a": 6.648}, "sites": [["Zr", "4a", 0, 0, 0], ["Ni", "4c", 0.25, 0.25, 0.25], ["Ni", "16e", 0.6235, 0.6235, 0.6235]]}}, "values": {"volume_Å3_per_atom": 13.5, "density_g_per_cm3": 7.89, "formation_energy_eV_per_atom": -0.347, "band_gap_eV": 0.0, "magnetic_order": "ferromagnetic", "net_spin_moment_μB_per_formula_unit": 0.34, "largest_atomic_spin_moment_μB": 0.24}, "notes_on_the_results": {"notes": ["Relaxed ZrNi₅: space group F-43m, 6 atoms in the primitive cell, 13.50 Å³ per atom, 7.89 g/cm³", "Neighbours: Zr has 16 Ni (12 at 2.85 and 4 at 2.97 Å). Ni1 has 12 Ni at 2.85 Å and 4 Zr at 2.97 Å. Ni2 has 9 Ni (3 at 2.41, 3 at 2.45 and 3 at 2.85 Å) and 3 Zr at 2.85 Å [icosahedron].", "Formation energy: −0.347 eV per atom, from hcp Zr (space group P6_3/mmc) and ferromagnetic fcc Ni (space group Fm-3m).", "Magnetism: undecided, since the lowest states are too close to rank with confidence. One has no moments, and the results here are for another, which is ferromagnetic, with a net moment of 0.34 μB per formula unit (μ₀M = 0.049 T). The moments within atomic spheres, whose radii are about 0.4 of each atom's shortest bond and so grow with it, are Ni1 0.24, Ni2 0.04 μB. DFT often gives a metal weak moments that the real one lacks, so these may not be real.", "This is the lowest state found from nine collinear starts. On the structure relaxed from parallel spins, rougher runs with fewer k-points give the states these energies in meV per magnetic atom: parallel (0.2 μB on Ni), 0; no moments, +1.3. With the full k-points, and relaxed only where that promised a gain, the best other state lies 1.8 meV per magnetic atom higher. The atoms that count as magnetic here are 1/5 of the Ni.", "Band gap (vdW-DF2): none, so it is a metal. The density of states at the Fermi level, averaged over about 0.1 eV, is 1.23 per eV per atom. Its spin polarisation is 22%, in favour of the minority spin."]}, "run_times": {"this_calculation": ["VASP, vdW-DF2 single point, 13 runs: from 36 s (6 atoms, 4×4×4 k-mesh, spin-polarised, light settings) to 8.0 min (12 atoms, 216 k-points, spin-polarised, light settings) on 16 vCPUs, summing to 32 min.", "The learned potential PET-OMat, finite-difference Hessian to precondition DFT's relaxation, 2 runs (6 atoms): 9 to 11 s each on 4 vCPUs (Intel Xeon).", "VASP, vdW-DF2 relaxation, 2 runs (6 atoms, 6×6×6 k-mesh, spin-polarised): 3.5 min (3 steps) and 3.7 min (4 steps) on 16 vCPUs.", "VASP, vdW-DF2 single point with band energies (6 atoms, 8×8×8 k-mesh, bands at 68 k-points, spin-polarised): 2.6 min on 16 vCPUs (AMD EPYC).", "Together these used 11 vCPU-hours."]}}